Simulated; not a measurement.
{"subject": "Diffusion of Al along the Σ5 (210)[001] symmetric tilt boundary of Mo (bcc)", "series": ["Solutes and the host's own atoms diffusing along the Σ5 (210)[001] symmetric tilt boundary of Mo (bcc), in which the moving element changes", "Diffusion of Al along grain boundaries of Mo (bcc), in which the boundary changes", "Diffusion of Al along the Σ5 (210)[001] symmetric tilt boundary of metals, in which the host changes"], "method": "Plane-wave PAW r²SCAN, at a cutoff of 450 eV, with no spin–orbit coupling, zero-point energy, tunnelling or entropy. The periodic cell has 146 sites and one defect, 7.0 Å from its images. Its size is fixed, as are the atoms at its second boundary, 13.1 Å away. The perfect crystal's cell has 128 sites, and meshes that are about as dense. A learned potential proposed the defect's forms and the hops between them, some of several atoms at once, within about 4.5 Å of the boundary. An optimiser of ours then relaxed on r²SCAN's forces the forms that might be lowest, and the forms and saddles of the lowest routes, aiming at 0.03 eV/Å, on 4 k-points and with a Gaussian smearing of 0.25 eV. Those runs had no spin. It passed by those of the host's hops that the potential, corrected by the case's DFT results, put about 0.3 eV or more under their route's top. For some lesser hop it found only a path that stays under the route's top, and no saddle. Hops in which atoms pass from site to site in a ring round the cell were left out. Each relaxed hop was traced from end to end, in steps that move no atom by more than about 1 Å, so a short one may have no points but its ends and its top. No frequencies were calculated. Each energy is a single point on 24 k-points, with a search for lower electronic states, extrapolated from a smearing of 0.15 eV. There the program solves a few k-points and interpolates to the rest, and the search's trials take a coarser mesh. The other methods are such single points on r²SCAN's deciding structures, on 24 k-points, scaled to their own volume of Mo: PBEsol (300 eV, lengths × 0.9932) and RPBE (300 eV, lengths × 1.008). Lengths, charges and moments are r²SCAN's. A route is a chain of hops that carries Al on without end, at least partly along the named direction, and its migration barrier is its highest point over that defect's lowest form. A guest and its vacancy or extra atom travel together, within about half the cell's width, so routes on which they part are left out. Each activation energy counts from the lowest state in its own cell, so where the boundary binds the mover it can have a higher one than the crystal and still carry more. An activation energy adds the cost of forming that defect from the lowest state of Al in the same cell, with the host's atoms taken from or given to the perfect crystal.", "known_errors": "In random cases without a gap, a second search, twice as hard and on another potential, changed the easiest direction's value by 0.03 eV on average (2% of the mean value), and by over 0.1 eV in 4 of 32, and the other direction's by 0.02 eV on average (1% of the mean value), and by over 0.1 eV in 3 of 32. In tests, mostly of metals' grain boundaries, a new search in a cell of about twice the area changed the easiest direction's value by 0.15 eV on average (8% of the mean value), and by over 0.1 eV in 7 of 12, and the other direction's by 0.13 eV on average (6% of the mean value), and by over 0.1 eV in 3 of 11. One ordered boundary or interface at 0 K isn't a real one, which is more disordered and has many routes.", "lab_check": "This sort missed its lab check, of activation energies in metals. Differences between guests in one metal were off by 0.41 eV, or 148% of their measured size. Differences between metals' self-diffusion were off by 0.50 eV, or 54% of their measured size. Most guests' measurements are of the triple product, which includes segregation, and were compared with the route's top over the guest in the perfect crystal. The median of three of our higher-energy boundaries stood for a polycrystal. Each was taken in its easiest direction, though a real polycrystal needs the harder ones too.", "clean_boundary": {"method": "r²SCAN", "crystal": "bcc", "sigma": 5, "disorientation_deg": 36.87, "energy_J_m2": 2.16, "excess_volume_A": 0.24, "work_of_separation_J_m2": 4.6, "roomiest_hole_radius_A": 2.07, "roomiest_hole_radius_in_the_bulk_A": 1.76, "repeat_in_coincidence_cells": 4, "found_by": "A search of 8,089 trials on interatomic potentials, ranked by the learned PET-MAD, varied the grains' slide, the boundary's number of atoms and its repeat, at the crystal's composition. r²SCAN relaxed the lowest candidates, and this is the lowest of those that ended soundly, or the simplest that ties with it. Another form lies within 3% of its energy."}, "doubts": ["Some of these results are doubtful; see the notes after them."], "in_the_perfect_crystal": [{"defect": "Al on a site", "searched": {"PET-MAD": {"starts": 5, "forms": 1}, "r²SCAN": {"forms": 1}}, "forms": [{"form": "A", "Al": {"neighbours_A": {"Mo": [2.76, 2.76, 2.76, 2.76, 2.76, 2.76, 2.76, 2.76, 3.11, 3.11, 3.11, 3.11, 3.11, 3.11]}, "next_atom_beyond_those_A": 4.46, "Voronoi_volume_A3": 15.9, "from_the_nearest_Mo_site_A": 0.0, "Bader_charge_e": 1.03}, "over_the_lowest_form_eV": {"r²SCAN": 0.0}}], "lowest_form_over_the_lowest_state_of_Al_here_eV": {"r²SCAN": 0.0, "PBEsol": 0.0, "RPBE": 0.0}}, {"defect": "Al in place of Mo, with one Mo vacancy", "searched": {"PET-MAD": {"starts": 25, "forms": 7, "paths": 24}, "r²SCAN": {"forms": 8, "paths": 5, "further_tops_looked_at": 4}}, "forms": [{"form": "A", "Al": {"neighbours_A": {"Mo": [2.73, 2.73, 2.73, 2.78, 2.78, 2.78, 2.86, 3.03, 3.03, 3.03, 3.18, 3.18, 3.18]}, "next_atom_beyond_those_A": 4.33, "Voronoi_volume_A3": 17.6, "from_the_nearest_Mo_site_A": 0.13, "Bader_charge_e": 0.94}, "emptiest_Mo_site_before_it_was_emptied": {"neighbours_A": {"Mo": [2.73, 2.73, 2.73, 2.73, 2.73, 2.73, 2.73, 2.73, 3.15, 3.15, 3.15, 3.15, 3.15, 3.15]}, "next_atom_beyond_those_A": 4.46, "Voronoi_volume_A3": 15.6}, "nearest_atom_to_that_site_now_A": 2.6, "Al_to_that_A": 2.6, "over_the_lowest_form_eV": {"r²SCAN": 0.0}}, {"form": "B", "Al": {"neighbours_A": {"Mo": [2.76, 2.76, 2.76, 2.76, 2.76, 2.76, 2.76, 2.77, 3.11, 3.11, 3.11, 3.11, 3.11, 3.11]}, "next_atom_beyond_those_A": 4.46, "Voronoi_volume_A3": 15.9, "from_the_nearest_Mo_site_A": 0.01, "Bader_charge_e": 1.02}, "emptiest_Mo_site_before_it_was_emptied": {"neighbours_A": {"Mo": [2.73, 2.73, 2.73, 2.73, 2.73, 2.73, 2.73, 2.73, 3.15, 3.15, 3.15, 3.15, 3.15, 3.15]}, "next_atom_beyond_those_A": 4.46, "Voronoi_volume_A3": 15.6}, "nearest_atom_to_that_site_now_A": 2.7, "Al_to_that_A": 5.22, "over_the_lowest_form_eV": {"r²SCAN": 0.08}}, {"form": "C", "Al": {"neighbours_A": {"Mo": [2.75, 2.76, 2.76, 2.76, 2.76, 2.76, 2.76, 2.76, 3.1, 3.1, 3.1, 3.1, 3.11]}, "next_atom_beyond_those_A": 4.44, "Voronoi_volume_A3": 16.2, "from_the_nearest_Mo_site_A": 0.0, "Bader_charge_e": 0.92}, "emptiest_Mo_site_before_it_was_emptied": {"neighbours_A": {"Mo": [2.73, 2.73, 2.73, 2.73, 2.73, 2.73, 2.73, 2.73, 3.15, 3.15, 3.15, 3.15, 3.15, 3.15]}, "next_atom_beyond_those_A": 4.46, "Voronoi_volume_A3": 15.6}, "nearest_atom_to_that_site_now_A": 2.71, "Al_to_that_A": 3.15, "over_the_lowest_form_eV": {"r²SCAN": 0.32}}], "lowest_form_over_the_lowest_state_of_Al_here_eV": {"r²SCAN": 2.97, "PBEsol": 2.89, "RPBE": 2.67}, "main_hops": [{"hop": 1, "between_forms": ["A", "A"], "atoms_that_move_A": [["Al", 2.47]], "Al_at_the_top": {"neighbours_A": {"Mo": [2.66, 2.66, 2.66, 2.66, 2.66, 2.66]}, "next_atom_beyond_those_A": 3.39, "Voronoi_volume_A3": 19.4, "Bader_charge_e": 1.1}, "top_over_its_two_ends_eV": {"r²SCAN": [0.77, 0.77]}, "top_over_the_lowest_form_eV": {"r²SCAN": 0.77}}, {"hop": 2, "between_forms": ["A", "C"], "atoms_that_move_A": [["Mo", 2.68]], "Mo_at_the_top": {"neighbours_A": {"Mo": [2.64, 2.65, 2.66, 2.69, 2.69], "Al": [2.7]}, "next_atom_beyond_those_A": 3.28, "Voronoi_volume_A3": 19.2, "Bader_charge_e": -0.08}, "top_over_its_two_ends_eV": {"r²SCAN": [1.48, 1.16]}, "top_over_the_lowest_form_eV": {"r²SCAN": 1.48}}], "lowest_route_in_any_direction": {"hops_in_a_repeat": 5, "repeat_A": 2.74, "highest_hop": 2, "migration_barrier_eV": {"r²SCAN": 1.48, "PBEsol": 1.38, "RPBE": 1.31}}}, {"defect": "Al as an interstitial, or on a site beside an interstitial Mo atom", "not_calculated": "The learned potential put this defect's forms, and any routes that it found, over 1 eV above another's."}], "at_the_boundary": [{"defect": "Al on a site", "searched": {"PET-MAD": {"starts": 43, "forms": 28}, "r²SCAN": {"forms": 9}}, "forms": [{"form": "A", "Al": {"height_A": 0.48, "neighbours_A": {"Mo": [2.55, 2.57, 2.58, 2.6, 2.62, 2.75, 2.75, 2.78, 2.83, 3.03]}, "next_atom_beyond_those_A": 3.69, "Voronoi_volume_A3": 15.1, "from_the_nearest_Mo_site_A": 0.35, "Bader_charge_e": 1.36}, "over_the_lowest_form_eV": {"r²SCAN": 0.0}}, {"form": "B", "Al": {"height_A": 2.52, "neighbours_A": {"Mo": [2.62, 2.64, 2.66, 2.66, 2.75, 2.75, 2.83, 2.83, 2.95, 3.0, 3.08, 3.1, 3.18]}, "next_atom_beyond_those_A": 4.3, "Voronoi_volume_A3": 15.3, "from_the_nearest_Mo_site_A": 0.04, "Bader_charge_e": 1.17}, "over_the_lowest_form_eV": {"r²SCAN": 0.08}}, {"form": "C", "Al": {"height_A": 2.51, "neighbours_A": {"Mo": [2.63, 2.63, 2.65, 2.66, 2.75, 2.75, 2.82, 2.83, 2.94, 2.99, 3.09, 3.09, 3.18]}, "next_atom_beyond_those_A": 4.28, "Voronoi_volume_A3": 15.3, "from_the_nearest_Mo_site_A": 0.07, "Bader_charge_e": 1.17}, "over_the_lowest_form_eV": {"r²SCAN": 0.1}}], "lowest_form_over_the_lowest_state_of_Al_here_eV": {"r²SCAN": 0.0, "PBEsol": 0.0, "RPBE": 0.0}}, {"defect": "Al in place of Mo, with one Mo vacancy", "searched": {"PET-MAD": {"starts": 329, "forms": 358, "paths": 798}, "r²SCAN": {"forms": 57, "paths": 25, "further_tops_looked_at": 23}}, "forms": [{"form": "A", "Al": {"height_A": 1.08, "neighbours_A": {"Mo": [2.62, 2.63, 2.66, 2.66, 2.76, 2.78, 2.82, 2.85, 2.96, 3.04, 3.3, 3.32]}, "next_atom_beyond_those_A": 4.11, "Voronoi_volume_A3": 16.1, "from_the_nearest_Mo_site_A": 0.34, "Bader_charge_e": 0.89}, "emptiest_Mo_site_before_it_was_emptied": {"height_A": 0.29, "neighbours_A": {"Mo": [2.51, 2.57, 2.59, 2.64, 2.72, 2.76, 2.78, 2.94, 3.03]}, "next_atom_beyond_those_A": 3.26, "Voronoi_volume_A3": 15.8}, "nearest_atom_to_that_site_now_A": 1.57, "Al_to_that_A": 3.28, "host_atoms_well_off_their_sites": 3, "over_the_lowest_form_eV": {"r²SCAN": 0.0}}, {"form": "B", "Al": {"height_A": 1.06, "neighbours_A": {"Mo": [2.62, 2.62, 2.66, 2.67, 2.76, 2.78, 2.81, 2.85, 2.97, 3.04, 3.28, 3.34]}, "next_atom_beyond_those_A": 4.13, "Voronoi_volume_A3": 16.1, "from_the_nearest_Mo_site_A": 0.41, "Bader_charge_e": 0.9}, "emptiest_Mo_site_before_it_was_emptied": {"height_A": 0.29, "neighbours_A": {"Mo": [2.51, 2.57, 2.59, 2.64, 2.72, 2.76, 2.78, 2.94, 3.03]}, "next_atom_beyond_those_A": 3.26, "Voronoi_volume_A3": 15.8}, "nearest_atom_to_that_site_now_A": 1.4, "Al_to_that_A": 5.55, "host_atoms_well_off_their_sites": 3, "over_the_lowest_form_eV": {"r²SCAN": 0.02}}, {"form": "C", "Al": {"height_A": 1.07, "neighbours_A": {"Mo": [2.57, 2.65, 2.66, 2.69, 2.72, 2.79, 2.82, 2.86, 3.03, 3.05, 3.26, 3.27]}, "next_atom_beyond_those_A": 4.16, "Voronoi_volume_A3": 16.1, "from_the_nearest_Mo_site_A": 0.37, "Bader_charge_e": 0.91}, "emptiest_Mo_site_before_it_was_emptied": {"height_A": 0.29, "neighbours_A": {"Mo": [2.51, 2.57, 2.59, 2.64, 2.72, 2.76, 2.78, 2.94, 3.03]}, "next_atom_beyond_those_A": 3.26, "Voronoi_volume_A3": 15.8}, "nearest_atom_to_that_site_now_A": 1.5, "Al_to_that_A": 3.39, "host_atoms_well_off_their_sites": 3, "over_the_lowest_form_eV": {"r²SCAN": 0.07}}, {"form": "D", "Al": {"height_A": 0.3, "neighbours_A": {"Mo": [2.57, 2.58, 2.6, 2.61, 2.69, 2.72, 2.74, 2.74, 2.98]}, "next_atom_beyond_those_A": 3.69, "Voronoi_volume_A3": 16.4, "from_the_nearest_Mo_site_A": 0.81, "Bader_charge_e": 1.32}, "emptiest_Mo_site_before_it_was_emptied": {"height_A": 1.03, "neighbours_A": {"Mo": [2.55, 2.63, 2.65, 2.65, 2.7, 2.73, 2.8, 3.05, 3.08, 3.13, 3.19, 3.26, 3.33]}, "next_atom_beyond_those_A": 4.12, "Voronoi_volume_A3": 15.8}, "nearest_atom_to_that_site_now_A": 2.21, "Al_to_that_A": 2.21, "host_atoms_well_off_their_sites": 1, "over_the_lowest_form_eV": {"r²SCAN": 1.06}}, {"form": "E", "Al": {"height_A": 1.17, "neighbours_A": {"Mo": [2.75, 2.75, 2.78, 2.79, 2.89, 3.03, 3.04, 3.07, 3.1, 3.12, 3.13]}, "next_atom_beyond_those_A": 3.46, "Voronoi_volume_A3": 18.4, "from_the_nearest_Mo_site_A": 0.38, "Bader_charge_e": 0.77}, "emptiest_Mo_site_before_it_was_emptied": {"height_A": 1.03, "neighbours_A": {"Mo": [2.55, 2.63, 2.65, 2.65, 2.7, 2.73, 2.8, 3.05, 3.08, 3.13, 3.19, 3.26, 3.33]}, "next_atom_beyond_those_A": 4.12, "Voronoi_volume_A3": 15.8}, "nearest_atom_to_that_site_now_A": 2.28, "Al_to_that_A": 3.27, "over_the_lowest_form_eV": {"r²SCAN": 1.55}}, {"form": "F", "Al": {"height_A": 1.37, "neighbours_A": {"Mo": [2.72, 2.72, 2.75, 2.79, 2.9, 2.94, 3.14, 3.14, 3.15, 3.26, 3.29, 3.29, 3.32]}, "next_atom_beyond_those_A": 3.57, "Voronoi_volume_A3": 19.0, "from_the_nearest_Mo_site_A": 0.11, "Bader_charge_e": 0.9}, "emptiest_Mo_site_before_it_was_emptied": {"height_A": 2.48, "neighbours_A": {"Mo": [2.62, 2.63, 2.64, 2.64, 2.72, 2.72, 2.79, 2.8, 3.05, 3.08, 3.1, 3.13, 3.18]}, "next_atom_beyond_those_A": 4.33, "Voronoi_volume_A3": 15.2}, "nearest_atom_to_that_site_now_A": 2.47, "Al_to_that_A": 2.8, "over_the_lowest_form_eV": {"r²SCAN": 1.7}}, {"form": "G", "Al": {"height_A": 2.52, "neighbours_A": {"Mo": [2.62, 2.63, 2.63, 2.64, 2.77, 2.78, 2.8, 2.91, 3.0, 3.03, 3.11, 3.25]}, "next_atom_beyond_those_A": 4.28, "Voronoi_volume_A3": 16.8, "from_the_nearest_Mo_site_A": 0.1, "Bader_charge_e": 1.17}, "emptiest_Mo_site_before_it_was_emptied": {"height_A": 1.48, "neighbours_A": {"Mo": [2.7, 2.71, 2.72, 2.8, 2.8, 2.82, 2.87, 3.15, 3.2, 3.26, 3.27, 3.29, 3.33, 3.33]}, "next_atom_beyond_those_A": 3.55, "Voronoi_volume_A3": 17.6}, "nearest_atom_to_that_site_now_A": 2.62, "Al_to_that_A": 2.72, "over_the_lowest_form_eV": {"r²SCAN": 2.11}}, {"form": "H", "Al": {"height_A": 1.3, "neighbours_A": {"Mo": [2.76, 2.79, 2.82, 2.86, 2.9, 2.94, 2.99, 3.08, 3.08, 3.2, 3.24, 3.35, 3.38, 3.42]}, "next_atom_beyond_those_A": 4.26, "Voronoi_volume_A3": 19.4, "from_the_nearest_Mo_site_A": 0.17, "Bader_charge_e": 0.67}, "emptiest_Mo_site_before_it_was_emptied": {"height_A": 1.48, "neighbours_A": {"Mo": [2.7, 2.71, 2.72, 2.8, 2.8, 2.82, 2.87, 3.15, 3.2, 3.26, 3.27, 3.29, 3.33, 3.33]}, "next_atom_beyond_those_A": 3.55, "Voronoi_volume_A3": 17.6}, "nearest_atom_to_that_site_now_A": 2.66, "Al_to_that_A": 3.18, "over_the_lowest_form_eV": {"r²SCAN": 2.27}}], "main_hops": [{"hop": 1, "between_forms": ["one that isn't listed", "one that isn't listed"], "atoms_that_move_A": [["Al", 2.73], ["Mo", 2.43], ["Mo", 1.12], ["Mo", 1.12], ["Mo", 1.0], ["Mo", 0.98], ["Mo", 0.97]], "Al_at_the_top": {"height_A": 0.07, "neighbours_A": {"Mo": [2.59, 2.6, 2.62, 2.64, 2.64]}, "next_atom_beyond_those_A": 3.1, "Voronoi_volume_A3": 18.6, "Bader_charge_e": 1.0}, "top": "A saddle that converged only to 0.24 eV/Å.", "top_over_the_lowest_form_eV": {"r²SCAN": 2.11}}, {"hop": 2, "between_forms": ["one that isn't listed", "one that isn't listed"], "atoms_that_move_A": [["Mo", 2.25]], "Mo_at_the_top": {"height_A": 0.03, "neighbours_A": {"Mo": [2.57, 2.58, 2.65, 2.68], "Al": [2.61]}, "next_atom_beyond_those_A": 3.11, "Voronoi_volume_A3": 18.6, "Bader_charge_e": -0.16}, "top_over_the_lowest_form_eV": {"r²SCAN": 2.13}}, {"hop": 3, "between_forms": ["D", "A"], "atoms_that_move_A": [["Al", 2.69], ["Mo", 2.59], ["Mo", 1.19]], "Al_at_the_top": {"height_A": 0.43, "neighbours_A": {"Mo": [2.54, 2.58, 2.61, 2.61, 2.61, 2.64, 2.71, 2.78, 2.97]}, "next_atom_beyond_those_A": 3.61, "Voronoi_volume_A3": 15.5, "Bader_charge_e": 1.33}, "top_over_its_two_ends_eV": {"r²SCAN": [1.11, 2.17]}, "top_over_the_lowest_form_eV": {"r²SCAN": 2.17}}, {"hop": 4, "between_forms": ["F", "G"], "atoms_that_move_A": [["Al", 2.73]], "Al_at_the_top": {"height_A": 2.09, "neighbours_A": {"Mo": [2.59, 2.64, 2.64, 2.64, 2.72, 2.79]}, "next_atom_beyond_those_A": 3.11, "Voronoi_volume_A3": 19.9}, "top_over_its_two_ends_eV": {"r²SCAN": [0.81, 0.39]}, "top_over_the_lowest_form_eV": {"r²SCAN": 2.51}}, {"hop": 5, "between_forms": ["one that isn't listed", "one that isn't listed"], "atoms_that_move_A": [["Mo", 2.26], ["Mo", 1.44]], "Mo_at_the_top": {"height_A": 0.35, "neighbours_A": {"Mo": [2.53, 2.55, 2.61, 2.61, 2.69]}, "next_atom_beyond_those_A": 3.01, "Voronoi_volume_A3": 19.5, "Bader_charge_e": -0.01}, "top_over_the_lowest_form_eV": {"r²SCAN": 2.6}}, {"hop": 6, "between_forms": ["one that isn't listed", "one that isn't listed"], "atoms_that_move_A": [["Mo", 2.53], ["Mo", 1.02], ["Mo", 0.95], ["Mo", 0.88], ["Mo", 0.85], ["Mo", 0.81]], "Mo_at_the_top": {"height_A": 1.15, "neighbours_A": {"Mo": [2.54, 2.69, 2.72, 2.86, 2.87, 2.91, 2.99, 3.14], "Al": [2.6]}, "next_atom_beyond_those_A": 3.53, "Voronoi_volume_A3": 19.2, "Bader_charge_e": -0.19}, "top_over_the_lowest_form_eV": {"r²SCAN": 2.61}}, {"hop": 7, "between_forms": ["E", "H"], "atoms_that_move_A": [["Mo", 2.64], ["Mo", 1.09], ["Mo", 1.02], ["Mo", 0.95], ["Mo", 0.88], ["Mo", 0.82]], "Mo_at_the_top": {"height_A": 1.05, "neighbours_A": {"Mo": [2.55, 2.55, 2.76, 2.79, 2.8, 2.97, 3.0, 3.01], "Al": [2.85]}, "next_atom_beyond_those_A": 3.51, "Voronoi_volume_A3": 19.1, "Bader_charge_e": -0.09}, "top_over_its_two_ends_eV": {"r²SCAN": [1.11, 0.39]}, "top_over_the_lowest_form_eV": {"r²SCAN": 2.66}}], "lowest_route_along_[001]": {"hops_in_a_repeat": 28, "repeat_A": {"[001]": 12.6, "[1-20]": 0.0}, "highest_hop": 3, "migration_barrier_eV": {"r²SCAN": 2.17, "PBEsol": 2.14, "RPBE": 2.02}}, "lowest_route_along_[1-20]": {"hops_in_a_repeat": 28, "repeat_A": {"[001]": 0.0, "[1-20]": 7.04}, "highest_hop": 7, "migration_barrier_eV": {"r²SCAN": 2.66, "PBEsol": 2.7, "RPBE": 2.48}}}, {"defect": "Al as an interstitial, or on a site beside an interstitial Mo atom", "searched": {"PET-MAD": {"starts": 337, "forms": 146, "paths": 2039}, "r²SCAN": {"forms": 17, "paths": 8, "further_tops_looked_at": 28}}, "forms": [{"form": "A", "Al": {"height_A": 0.56, "neighbours_A": {"Mo": [2.52, 2.53, 2.58, 2.58, 2.61, 2.61, 2.63, 2.64, 2.86, 2.95]}, "next_atom_beyond_those_A": 3.54, "Voronoi_volume_A3": 13.9, "from_the_nearest_Mo_site_A": 0.67}, "Mo_atom_farthest_off_a_site": {"height_A": 0.03, "neighbours_A": {"Mo": [2.27, 2.53, 2.54, 2.73, 2.97], "Al": [2.52]}, "next_atom_beyond_those_A": 3.1, "Voronoi_volume_A3": 15.7, "from_the_nearest_Mo_site_A": 1.6}, "Al_to_that_A": 2.52, "host_atoms_well_off_their_sites": 1, "over_the_lowest_form_eV": {"r²SCAN": 0.0}}, {"form": "B", "Al": {"height_A": 0.0, "neighbours_A": {"Mo": [2.34, 2.35, 2.56, 2.56, 2.73, 2.73, 2.86, 2.86, 2.93, 2.93]}, "next_atom_beyond_those_A": 3.83, "Voronoi_volume_A3": 14.2, "from_the_nearest_Mo_site_A": 1.76, "Bader_charge_e": 1.17}, "over_the_lowest_form_eV": {"r²SCAN": 0.01}}, {"form": "C", "Al": {"height_A": 2.28, "neighbours_A": {"Mo": [2.36, 2.45, 2.45, 2.7, 2.71, 2.72, 2.72, 2.75, 2.81]}, "next_atom_beyond_those_A": 3.24, "Voronoi_volume_A3": 14.0, "from_the_nearest_Mo_site_A": 0.79, "Bader_charge_e": 1.29}, "Mo_atom_farthest_off_a_site": {"height_A": 0.04, "neighbours_A": {"Al": [2.36], "Mo": [2.52, 2.52, 2.52]}, "next_atom_beyond_those_A": 2.78, "Voronoi_volume_A3": 15.9, "from_the_nearest_Mo_site_A": 1.59}, "Al_to_that_A": 2.36, "host_atoms_well_off_their_sites": 1, "over_the_lowest_form_eV": {"r²SCAN": 0.04}}, {"form": "D", "Al": {"height_A": 0.0, "neighbours_A": {"Mo": [2.34, 2.34, 2.56, 2.56, 2.73, 2.74, 2.86, 2.87, 2.93, 2.93]}, "next_atom_beyond_those_A": 3.82, "Voronoi_volume_A3": 14.2, "from_the_nearest_Mo_site_A": 1.7, "Bader_charge_e": 1.18}, "over_the_lowest_form_eV": {"r²SCAN": 0.1}}, {"form": "E", "Al": {"height_A": 1.19, "neighbours_A": {"Mo": [2.62, 2.63, 2.65, 2.66, 2.77, 2.78, 2.81, 2.82, 2.92, 3.08, 3.08, 3.09, 3.25]}, "next_atom_beyond_those_A": 3.97, "Voronoi_volume_A3": 15.4, "from_the_nearest_Mo_site_A": 0.19, "Bader_charge_e": 1.17}, "Mo_atom_farthest_off_a_site": {"height_A": 0.04, "neighbours_A": {"Mo": [2.3, 2.37, 2.6, 2.62, 2.77, 2.89], "Al": [2.77]}, "next_atom_beyond_those_A": 2.95, "Voronoi_volume_A3": 15.0, "from_the_nearest_Mo_site_A": 1.61}, "Al_to_that_A": 2.77, "host_atoms_well_off_their_sites": 1, "over_the_lowest_form_eV": {"r²SCAN": 0.55}}], "main_hops": [{"hop": 1, "between_forms": ["D", "D"], "atoms_that_move_A": [["Al", 3.15]], "Al_at_the_top": {"height_A": 0.0, "neighbours_A": {"Mo": [2.34, 2.34, 2.47]}, "next_atom_beyond_those_A": 2.9, "Voronoi_volume_A3": 15.2, "Bader_charge_e": 1.23}, "top_over_its_two_ends_eV": {"r²SCAN": [1.03, 1.03]}, "top_over_the_lowest_form_eV": {"r²SCAN": 1.12}}, {"hop": 2, "between_forms": ["E", "B"], "atoms_that_move_A": [["Al", 3.03], ["Mo", 2.65], ["Mo", 2.58]], "Al_at_the_top": {"height_A": 0.74, "neighbours_A": {"Mo": [2.43, 2.49, 2.51, 2.63, 2.73, 2.84, 2.92, 2.96]}, "next_atom_beyond_those_A": 3.19, "Voronoi_volume_A3": 15.8, "Bader_charge_e": 1.14}, "top_over_its_two_ends_eV": {"r²SCAN": [1.59, 2.12]}, "top_over_the_lowest_form_eV": {"r²SCAN": 2.13}}], "lowest_route_along_[001]": {"hops_in_a_repeat": 5, "repeat_A": {"[001]": 12.6, "[1-20]": 0.0}, "highest_hop": 1, "migration_barrier_eV": {"r²SCAN": 1.12, "PBEsol": 1.11, "RPBE": 1.08}}, "lowest_route_along_[1-20]": {"hops_in_a_repeat": 7, "repeat_A": {"[001]": 0.0, "[1-20]": 7.04}, "highest_hop": 2, "migration_barrier_eV": {"r²SCAN": 2.13, "PBEsol": 1.96, "RPBE": 1.9}}}], "result": {"in the perfect crystal": {"carried_in_r²SCAN_by": "Al in place of Mo, with one Mo vacancy", "activation_energy_eV": {"r²SCAN": 4.45, "PBEsol": 4.27, "RPBE": 3.99}}, "along [001]": {"carried_in_r²SCAN_by": "Al in place of Mo, with one Mo vacancy", "activation_energy_eV": {"r²SCAN": 2.78, "PBEsol": 2.74, "RPBE": 2.55}}, "along [1-20]": {"carried_in_r²SCAN_by": "Al in place of Mo, with one Mo vacancy", "activation_energy_eV": {"r²SCAN": 3.27, "PBEsol": 3.29, "RPBE": 3.01}}, "segregation_energy_eV_negative_if_bound": {"r²SCAN": -0.26, "PBEsol": -0.19, "RPBE": -0.25}, "easiest_top_over_the_lowest_state_in_the_perfect_crystal_eV": {"r²SCAN": 2.52, "PBEsol": 2.54, "RPBE": 2.3}, "easiest_direction_less_the_perfect_crystal_eV": {"r²SCAN": -1.67, "PBEsol": -1.54, "RPBE": -1.43}, "agreement": "The methods agree on the sign. In r²SCAN, PBEsol and RPBE the activation energy is lower along the boundary. They span 0.24 eV, or 14% of the largest.", "with_the_segregation_energy_counted": {"about": "That difference plus the segregation energy is the change in the activation energy of the flux of Al, while it's dilute and in equilibrium with the perfect crystal. A strongly bound one soon fills its sites, and then gains less.", "easiest_direction_less_the_perfect_crystal_eV": {"r²SCAN": -1.93, "PBEsol": -1.73, "RPBE": -1.68}, "agreement": "The methods agree on the sign. In r²SCAN, PBEsol and RPBE that flux has a lower activation energy along the boundary. They span 0.25 eV, or 13% of the largest."}, "log10_rates": {"about": "The common logarithm of (kT/h) exp(−E/kT), per second, with that activation energy as E. The prefactor is assumed, and entropies and correlation are left out, so it may be off by a few powers of ten.", "at_100_C": {"easiest direction": {"r²SCAN": -24.7, "PBEsol": -24.1, "RPBE": -21.5, "spread": 3.2}, "perfect crystal": {"r²SCAN": -47.2, "PBEsol": -44.8, "RPBE": -41.0, "spread": 6.2}}, "at_400_C": {"easiest direction": {"r²SCAN": -7.7, "PBEsol": -7.4, "RPBE": -5.9, "spread": 1.8}, "perfect crystal": {"r²SCAN": -20.2, "PBEsol": -18.8, "RPBE": -16.7, "spread": 3.5}}}}, "structures": {"of": "Al in place of Mo, with one Mo vacancy, at the boundary, relaxed in r²SCAN", "cell_A": [[12.6031, 0.0, 0.0], [0.0, 7.0453, 0.0], [0.0, 0.0, 26.1918]], "boundary_at_z_A": 13.1, "symbols": "Mo Mo Mo Mo Mo Mo Mo Mo Mo Mo Mo Mo Mo Mo Mo Mo Mo Mo Mo Mo Mo Mo Mo Mo Mo Mo Mo Mo Mo Mo Mo Mo Mo Mo Mo Mo Mo Mo Mo Mo Mo Mo Mo Mo Mo Mo Mo Mo Mo Mo Mo Mo Mo Mo Mo Mo Mo Mo Mo Mo Mo Mo Mo Mo Mo Mo Mo Mo Mo Mo Mo Mo Mo Mo Mo Mo Mo Mo Mo Mo Mo Mo Mo Mo Mo Mo Mo Mo Mo Mo Mo Mo Mo Mo Mo Mo Mo Mo Mo Mo Mo Mo Mo Mo Mo Mo Mo Mo Mo Mo Mo Mo Mo Mo Mo Mo Mo Mo Mo Mo Mo Mo Mo Mo Mo Mo Mo Mo Mo Mo Mo Mo Mo Mo Mo Mo Mo Mo Mo Mo Mo Mo Mo Mo Al", "lowest_form_A": [[9.45, 1.68, 0.0], [4.4, 1.76, 0.13], [6.96, 1.77, 0.29], [11.81, 4.15, 1.01], [2.4, 4.18, 1.03], [8.64, 4.18, 1.04], [5.54, 4.22, 1.05], [0.78, 6.44, 1.41], [10.29, 6.4, 1.43], [3.93, 6.38, 1.48], [7.13, 6.35, 1.51], [11.78, 6.35, 24.68], [2.38, 6.38, 24.72], [8.61, 6.4, 24.76], [5.52, 6.44, 24.79], [0.76, 4.22, 25.15], [10.26, 4.18, 25.15], [3.9, 4.18, 25.16], [7.09, 4.15, 25.18], [11.94, 1.77, 25.9], [1.9, 1.76, 26.06], [11.84, 1.4, 2.29], [2.44, 1.39, 2.38], [8.68, 1.38, 2.46], [5.55, 1.36, 2.49], [0.83, 3.5, 3.05], [10.26, 3.5, 3.06], [3.99, 3.51, 3.08], [7.11, 3.5, 3.1], [11.87, 5.64, 3.7], [2.41, 5.63, 3.73], [8.71, 5.62, 3.74], [5.56, 5.62, 3.77], [0.83, 0.65, 4.44], [10.3, 0.65, 4.44], [3.98, 0.65, 4.46], [7.14, 0.65, 4.48], [11.87, 2.78, 5.15], [2.41, 2.78, 5.18], [8.72, 2.78, 5.2], [5.56, 2.79, 5.21], [0.85, 4.88, 5.86], [10.3, 4.88, 5.86], [3.99, 4.89, 5.88], [7.15, 4.88, 5.88], [11.88, 6.98, 6.58], [2.42, -0.07, 6.59], [8.74, 6.98, 6.59], [5.57, -0.06, 6.61], [0.85, 2.03, 7.3], [10.32, 2.03, 7.27], [4.0, 2.04, 7.29], [7.16, 2.04, 7.3], [11.9, 4.13, 7.97], [2.43, 4.14, 8.0], [8.75, 4.14, 7.98], [5.6, 4.14, 8.0], [0.88, 6.27, 8.71], [10.33, 6.28, 8.72], [4.03, 6.27, 8.73], [7.18, 6.27, 8.72], [11.9, 1.28, 9.48], [2.45, 1.28, 9.44], [8.76, 1.28, 9.44], [5.6, 1.29, 9.45], [0.86, 3.41, 10.08], [10.33, 3.43, 10.01], [4.04, 3.42, 10.06], [7.2, 3.43, 10.08], [11.99, 5.53, 10.75], [2.53, 5.55, 10.8], [8.84, 5.54, 10.77], [5.7, 5.56, 10.82], [0.83, 0.48, 11.76], [10.2, 0.2, 12.4], [3.99, 0.57, 11.74], [7.16, 0.57, 11.72], [10.15, 2.95, 14.13], [2.42, 2.8, 12.05], [8.77, 2.74, 12.05], [5.56, 2.82, 12.06], [-1.04, 5.09, 13.2], [2.17, 5.23, 13.26], [8.29, 5.17, 13.22], [5.23, 5.27, 13.27], [0.71, 2.92, 14.06], [3.87, 2.92, 14.1], [7.01, 2.91, 14.1], [11.76, 0.8, 14.54], [2.3, 0.77, 14.56], [8.59, 0.78, 14.61], [5.46, 0.77, 14.58], [0.66, 5.75, 15.33], [10.12, 5.77, 15.31], [3.81, 5.74, 15.41], [6.97, 5.75, 15.38], [11.74, 3.61, 16.1], [2.27, 3.61, 16.1], [8.57, 3.63, 16.12], [5.42, 3.61, 16.13], [0.72, 1.48, 16.76], [10.16, 1.48, 16.78], [3.86, 1.47, 16.78], [7.01, 1.47, 16.8], [11.74, 6.43, 17.44], [2.29, 6.42, 17.47], [8.6, 6.43, 17.48], [5.45, 6.42, 17.49], [0.71, 4.31, 18.18], [10.16, 4.31, 18.18], [3.87, 4.3, 18.22], [7.01, 4.31, 18.22], [11.75, 2.18, 18.89], [2.3, 2.18, 18.89], [8.59, 2.18, 18.91], [5.44, 2.18, 18.92], [0.72, 0.06, 19.59], [10.17, 7.11, 19.6], [3.88, 0.06, 19.62], [7.02, 7.11, 19.64], [11.76, 5.0, 20.3], [2.31, 5.0, 20.32], [8.6, 5.0, 20.33], [5.46, 4.99, 20.34], [0.73, 2.89, 20.97], [10.18, 2.89, 20.99], [3.88, 2.88, 21.02], [7.03, 2.88, 21.04], [11.77, 0.74, 21.71], [2.32, 0.74, 21.72], [8.61, 0.74, 21.74], [5.47, 0.74, 21.76], [0.75, 5.69, 22.44], [10.19, 5.7, 22.45], [3.9, 5.7, 22.47], [7.04, 5.7, 22.5], [11.79, 3.56, 23.09], [2.31, 3.57, 23.1], [8.64, 3.56, 23.12], [5.47, 3.56, 23.14], [0.75, 1.42, 23.69], [10.22, 1.42, 23.72], [3.85, 1.43, 23.81], [7.06, 1.44, 23.9], [11.72, 2.5, 12.02]], "top_of_the_easiest_route_A": [[9.45, 1.68, 0.0], [4.4, 1.76, 0.13], [6.96, 1.77, 0.29], [11.81, 4.15, 1.01], [2.4, 4.18, 1.03], [8.64, 4.18, 1.04], [5.54, 4.22, 1.05], [0.78, 6.44, 1.41], [10.29, 6.4, 1.43], [3.93, 6.38, 1.48], [7.13, 6.35, 1.51], [11.78, 6.35, 24.68], [2.38, 6.38, 24.72], [8.61, 6.4, 24.76], [5.52, 6.44, 24.79], [0.76, 4.22, 25.15], [10.26, 4.18, 25.15], [3.9, 4.18, 25.16], [7.09, 4.15, 25.18], [11.94, 1.77, 25.9], [1.9, 1.76, 26.06], [11.81, 1.42, 2.29], [2.41, 1.41, 2.38], [8.66, 1.39, 2.46], [5.52, 1.38, 2.49], [0.8, 3.53, 3.05], [10.24, 3.52, 3.06], [3.96, 3.53, 3.08], [7.09, 3.52, 3.1], [11.82, 5.66, 3.7], [2.36, 5.66, 3.72], [8.67, 5.64, 3.74], [5.51, 5.65, 3.76], [0.78, 0.69, 4.44], [10.25, 0.68, 4.45], [3.93, 0.69, 4.47], [7.09, 0.68, 4.47], [11.82, 2.82, 5.15], [2.35, 2.83, 5.18], [8.67, 2.82, 5.19], [5.51, 2.83, 5.21], [0.78, 4.92, 5.86], [10.24, 4.92, 5.86], [3.92, 4.93, 5.87], [7.08, 4.93, 5.88], [11.81, 7.04, 6.58], [2.35, -0.01, 6.58], [8.66, 7.02, 6.58], [5.49, -0.01, 6.6], [0.77, 2.09, 7.3], [10.24, 2.08, 7.3], [3.92, 2.1, 7.3], [7.08, 2.09, 7.3], [11.81, 4.17, 7.98], [2.33, 4.2, 8.0], [8.67, 4.18, 7.97], [5.5, 4.2, 7.98], [0.77, 6.34, 8.69], [10.23, 6.32, 8.67], [3.91, 6.34, 8.7], [7.06, 6.34, 8.69], [11.79, 1.38, 9.52], [2.33, 1.37, 9.44], [8.65, 1.36, 9.44], [5.48, 1.37, 9.43], [0.71, 3.48, 10.13], [10.24, 3.44, 10.14], [3.92, 3.52, 10.06], [7.09, 3.5, 10.07], [11.78, 5.61, 10.68], [2.26, 5.63, 10.78], [8.66, 5.6, 10.65], [5.52, 5.62, 10.78], [0.74, 0.72, 11.77], [10.17, 0.55, 11.72], [3.91, 0.6, 11.68], [7.02, 0.68, 11.69], [11.12, 2.59, 13.13], [2.39, 2.87, 12.06], [8.65, 2.83, 12.14], [5.5, 2.91, 12.08], [0.13, 5.25, 13.05], [2.66, 5.3, 13.27], [7.73, 5.44, 13.07], [5.24, 5.34, 13.32], [0.89, 2.87, 14.08], [3.95, 2.84, 14.14], [7.01, 2.92, 14.13], [11.86, 0.56, 14.51], [2.4, 0.67, 14.58], [8.76, 0.73, 14.46], [5.58, 0.7, 14.58], [0.86, 5.63, 15.48], [10.27, 5.62, 15.23], [3.96, 5.67, 15.58], [7.09, 5.67, 15.51], [11.84, 3.53, 15.99], [2.41, 3.54, 16.17], [8.72, 3.54, 16.0], [5.52, 3.54, 16.18], [0.81, 1.41, 16.76], [10.27, 1.42, 16.61], [3.97, 1.41, 16.83], [7.13, 1.42, 16.77], [11.82, 6.35, 17.44], [2.38, 6.37, 17.54], [8.71, 6.38, 17.45], [5.55, 6.38, 17.55], [0.79, 4.23, 18.2], [10.26, 4.23, 18.11], [3.97, 4.23, 18.29], [7.13, 4.23, 18.22], [11.82, 2.12, 18.85], [2.38, 2.12, 18.93], [8.69, 2.13, 18.86], [5.54, 2.12, 18.94], [0.79, 0.01, 19.6], [10.25, 7.07, 19.55], [3.96, 0.02, 19.66], [7.12, 7.06, 19.64], [11.81, 4.95, 20.28], [2.37, 4.95, 20.34], [8.68, 4.95, 20.31], [5.54, 4.95, 20.37], [0.78, 2.84, 20.98], [10.24, 2.85, 20.97], [3.95, 2.84, 21.05], [7.1, 2.85, 21.04], [11.81, 0.7, 21.7], [2.37, 0.7, 21.74], [8.66, 0.71, 21.73], [5.52, 0.7, 21.78], [0.78, 5.66, 22.44], [10.23, 5.67, 22.43], [3.94, 5.67, 22.49], [7.1, 5.68, 22.5], [11.82, 3.54, 23.08], [2.34, 3.54, 23.12], [8.68, 3.54, 23.12], [5.51, 3.54, 23.15], [0.77, 1.39, 23.7], [10.25, 1.4, 23.72], [3.88, 1.41, 23.82], [7.1, 1.43, 23.9], [10.2, 4.99, 12.67]]}, "notes_on_the_results": {"doubts": ["For Al in place of Mo, with one Mo vacancy, at the boundary: in this narrow cell it can travel through its periodic image, by a closed row of displaced atoms or by leaving a part of itself behind, which is no lone defect's route. Such forms, and the hops whose proposed paths do so, were set aside. ", "For Al in place of Mo, with one Mo vacancy, at the boundary: its highest hop along [001] moves 3 atoms at once, by 6.5 Å in all, in a cell only 7.0 Å wide, so its barrier may depend on that width.", "For Al in place of Mo, with one Mo vacancy, at the boundary: its highest hop along [1-20] moves 6 atoms at once, by 7.4 Å in all, in a cell only 7.0 Å wide, so its barrier may depend on that width.", "For Al as an interstitial, or on a site beside an interstitial Mo atom, at the boundary: in this narrow cell it can travel through its periodic image, by a closed row of displaced atoms or by leaving a part of itself behind, which is no lone defect's route. Such forms, and the hops whose proposed paths do so, were set aside. ", "For Al as an interstitial, or on a site beside an interstitial Mo atom, at the boundary: its highest hop along [1-20] moves 3 atoms at once, by 8.3 Å in all, in a cell only 7.0 Å wide, so its barrier may depend on that width."]}, "run_times": ["search for forms and paths on the learned potential PET-MAD, 48 runs (127 to 147 atoms): 2 to 2,615 s each on 8 vCPUs (AMD EPYC, AMD EPYC 9755, Intel Xeon).", "search for forms and paths on the learned potential PET-MAD, 4 runs (145 to 147 atoms): 1,616 to 9,222 s each on 16 vCPUs (AMD EPYC, Intel Xeon).", "r²SCAN relaxations of forms, paths and saddles in the DFT code, 203 runs (127 to 147 atoms): 147 to 11,481 s each on 8 vCPUs (AMD EPYC, AMD EPYC 9755, Intel Xeon, Intel Xeon 6975P-C).", "r²SCAN single point, with a search for lower electronic states, in the DFT code, 31 runs (127 to 147 atoms): 33 to 57 s each on one H100.", "PBEsol stresses of the perfect crystal, for its lattice, in the DFT code (1 atoms): 5 s on 16 vCPUs (AMD EPYC).", "PBEsol single point, with a search for lower electronic states, in the DFT code, 14 runs (127 to 147 atoms): 22 to 31 s each on one H100.", "RPBE stresses of the perfect crystal, for its lattice, in the DFT code (1 atoms): 4 s on 16 vCPUs (AMD EPYC).", "RPBE single point, with a search for lower electronic states, in the DFT code, 14 runs (127 to 147 atoms): 17 to 38 s each on one H100.", "r²SCAN single point, with a search for lower electronic states, in the DFT code (146 atoms): 46 s on one H200.", "PBEsol single point, with a search for lower electronic states, in the DFT code (146 atoms): 21 s on one H200.", "RPBE single point, with a search for lower electronic states, in the DFT code (146 atoms): 22 s on one H200.", "r²SCAN single point, with a search for lower electronic states, in the DFT code (128 atoms): 265 s on 16 vCPUs (AMD EPYC).", "PBEsol single point, with a search for lower electronic states, in the DFT code (128 atoms): 143 s on 16 vCPUs (AMD EPYC).", "RPBE single point, with a search for lower electronic states, in the DFT code (128 atoms): 108 s on 16 vCPUs (AMD EPYC)."]}